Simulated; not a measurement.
{"film": "Ru", "face": "Ru(10-11)", "precursor": "Ru(dmpd)2", "co_reactants": ["H2"], "abbreviations": {"dmpd": "2,4-dimethylpentadienyl, C7H11", "Hdmpd": "2,4-dimethyl-1,3-pentadiene, C7H12"}, "about": "A calculated cycle of thermal atomic layer deposition (ALD), in growth on one face of the film itself, so it says nothing of nucleation on another material. Its values are calculated, and use a measurement only where they say so. The precursor and the process may never have been tried, and volatility wasn't calculated. * marks an adsorbed species, (g) a gas and (s) a solid. Formulas show which atoms are joined, and no multiple bonds.", "caveat": "In rev-vdW-DF2's tests of this slab with Cl, CO and an adatom, a finer k-mesh than the energies' moved an energy of adsorption by up to 0.02 eV (1.0%), a wider cell (where the site was the same) by 0.008 eV (0.4%), and more held layers by 0.09 eV (4.8%), where the percentages are of those energies' mean size.", "series": ["Thermal ALD on Ru(10-11) with H2, in which the metal's precursor changes", "Thermal ALD on Ru(10-11) from Ru(dmpd)2, in which the co-reactant changes", "Thermal ALD from Ru(dmpd)2 and H2, in which the film or its face changes"], "conditions": "Ru(dmpd)2 at 10 Pa for 2 s, then H2 at 100 Pa for 10 s, each followed by 5 s in vacuum.", "method": {"slab": "The slab was cut from the crystal at rev-vdW-DF2's lattice (a = 2.711, c = 4.276 Å), and is 6.5 Å thick, with its lowest 50% of atoms held. In rev-vdW-DF2 its surface energy is 10% above that of the lowest face that was tried, (0001).", "dft": "Plane-wave PAW DFT in our DFT code. Each adsorbed fragment and each step was calculated alone on a slab about 11 to 14 Å wide. Learned potentials proposed poses and paths, and rev-vdW-DF2 gave the structures and the adsorbates' harmonic vibrations. r²SCAN+rVV10, optB88-vdW and RPBE are single points on those. optB88-vdW is close kin to rev-vdW-DF2, so their agreement shows little. RPBE has no dispersion, and can leave a molecule unbound on those structures, which acts as a false barrier to its landing, so its kinetics means little for bulky precursors.", "network": "The steps were listed by rule: the loss of each ligand, the scissions of small fragments, chosen transfers of H and of ligands, and the ways to volatile products. A step outside that list may be faster. A metal complex or silane that any of our cycles doses is taken only in the pose in which it lands, even where a step makes it on the face. Some have a form that is lower by 0.2 to about 2 eV, so such a step can be far too slow. A larger ligand breaks down only by the one or two routes that a rough search with the learned potential PET-MAD found easiest, and takes H in one order. That choice matters: for one Ru precursor, adding other cycles' carbon fragments cut the growth 7 to 600 times, and the precursor's own deposition thousands of times.", "rates": "Harmonic transition-state theory, on the adsorbates' own modes less a saddle's lowest, with those under 50 cm⁻¹ raised to that, and ideal gases with their full entropy. There's no tunnelling, and equivalent paths count once. Diffusion and a molecule's landing in its adsorbed state are assumed to have no barrier. An atom joins or leaves a solid, with no barrier, as a bare adatom. On a flat face a lone one usually lies well above the solid, so the last ligand may leave more easily at a real step or island. A metal atom can also do so with one of the face's O, as at a kink, and in a further run with one halogen. Either can give etching, which may or may not be real. Where DFT's layers of a compound film's own elements, or of Al or Zn, gather into islands, atoms also pass straight between those and the solids, which can speed etching as well as growth, though a step's values are a lone adatom's. Other atoms first have to leave theirs.", "simulation": "Our own mean-field rate equations, with 15 sites a nm² and nothing fitted to measurements, ran from the clean face for up to 100 cycles. Residues can go on building up for thousands, so even a growth that isn't marked as still changing may later fall, or stop. By-products never return, one with a metal, Si or B but no C or H leaves no faster than its vapour pressure in that functional allows (where it isn't also a reactant, and the calculated solids and 100 Pa of O2 can make it up; RPBE's is often many powers of ten above the others', and can give false etching), and the face keeps its structure. In a cycle, residues stay on top and block the face, and a solid that their chemical potentials favour is only noted. The precursor was also run by itself, on the steps that all its cycles on this face share, and once more with its metal's carbides, nitrides, oxides and phosphides free to grow and one atomic layer of the film within reach. Any carbon of its own can also become graphite, with no barrier, in a third such run, and in no other. In those three its own O, and its N except on a nitride, are crowded as its other fragments are. No other solid has a surface of its own, so the model can miss the growth of an oxide that ends a real window. The cycles ended sooner only where they repeated exactly, or were very slow to integrate. Any others are marked as still changing if their deposit varied by over 5% plus 0.005 atoms a nm² in the last 30, unless they swing. A swing's mean can depend on the time steps. Bare foreign adatoms that are under 1e-20 a site name no solid, unless the face also holds islands of them, or bare carbon chains.", "crowding": "A fragment's binding weakens as in DFT's layers of it, or of one with the same two or more atoms other than H, and steeply beyond the densest, which a small cell can make too sharp for a large ligand. Any other, and NH3, is raised by the layer's spreading pressure times its van der Waals footprint, and if it's volatile by at most its binding. Any attraction in DFT's layers is left out, unless single atoms gather into islands. A gas with a calculated vapour pressure counts as volatile above 1e-4 Pa, a sharp switch that can itself start or stop the growth. Only this cycle's own layers lend their curves, so another cycle on this face may crowd the same fragment differently. A molecule that may lie on top of the layer takes almost no room, so one that evaporates slowly can pile up past a layer. A metal complex's saddle is raised as its reactants are, and any other by the mean of its two sides. There are no hydrogen bonds between unlike species, so NH3 and H2O are hindered too much. In 5678 of our rev-vdW-DF2 calculations of a fragment or a saddle in a layer of another, made after this rule was chosen, the mean rise was 0.52 eV, and 0.80 eV by this rule, whose mean error was 0.50 eV (77% of the rises' mean size). 40% of those layers were of O, CO, Cl or F, and 75% on pure metals. A full layer can jam, since a step's products need their whole size in it, which can give a false lack of growth. Growth can be very sensitive to those sizes: making one residue 7% smaller cut one cycle's a hundredfold, and giving fragments that differ only in H their own sizes, in place of one, moved some onsets by over 200 K, in several functionals alike. The model also assumes that H crowds only H, that bare metal atoms crowd only each other, that a co-reactant's own O, N, halogen, Si, B, Al or Zn species crowd only each other (but for O beside a halide or oxide precursor), and that all the rest crowd each other. In DFT's layers those groups do crowd each other. The assumption stands in for a real layer's defects and for reactions on top of it, so the groups' amounts can add up to more than a real face holds. One further run has a single group. Where a layer was calculated in two cells, and its lone fragment binds more strongly in the wider one than in the narrower, that gain is left out, as is any smaller repulsion."}, "checks_against_measurements": ["This model missed our pass mark against published processes (70% of each outcome right, and temperatures within 50 K, better than guessing their median and 75% in order). So did an earlier version, whose cases guided its changes. It ran at its own doses, on flat faces, and is fitted to no case, but wasn't built blind to any. Growth counted, self-limited or not, at any temperature that the paper tried, unless one foreign solid stayed favoured. The figures are rev-vdW-DF2's. Its new cases are too few for a pass. Of 6 processes that grew the metal, it grew it in 3, but all of those are just old cases with one more dose. In 6 that grew an oxide or a nitride, it grew no metal, but nothing else either. For 7 precursors, its temperatures of decomposition were a mean 219 K from the published ones (42% of the absolute temperature; +162 K with its sign), or 120 K (23%; +40 K) if their carbon can become graphite, against 85 K for guessing their median. Many of the published ones are only upper bounds, and one is disputed. On the old cases, which are no test of the changes, it grew the metal in 19 of the 24 that did (RPBE in 4, and rev-vdW-DF2 in 2 if every adsorbate crowds every other), and wrongly in 3 of the 11 that didn't. It was off by 78 K (16%; +58 K) in 18 lowest reported temperatures of growth, against 47 K for guessing, and by 267 K (50%; +255 K) in 8 of decomposition, or 126 K (24%; +37 K) with graphite, against 86 K. Temperatures outside 50 to 650 °C count as those ends, and without graphite 9 of the 15 precursors didn't decompose below 650 °C. Most of the processes that grew the metal burn the ligands of Ru, Rh or Ir, and none confirms the model's growth from a chloride, or of a silicide or an aluminide.", "The model also missed our pass mark on published processes for Co, Cu, Ni, Pt, W and four nitrides, with no silicide or aluminide among them. They were listed beforehand, but the model was then changed after runs on closely related cycles, and a few weren't calculated. In rev-vdW-DF2 it grew the metal in 13 of 15 that did (7 if every adsorbate crowds every other, and 4 in RPBE), though two of those were only a Cu precursor's own decomposition. The count stayed at 13 until more of nitrogen's steps were added, which made it 14, but that came after these results had been seen, so the gain is no test. It grew the metal in just 2 of 12 more that had been set aside as poorer tests. It grew a conducting nitride in 2 of 10 that did, and only from 450 °C. Of 28 that gave an oxide, another nitride or nothing, it wrongly grew the conductor in 11 (4 with that crowding), and nothing in 14. With O₂ or O₃ as the only co-reactant, all 12 processes of Co, Cu, Ni and W really gave oxides, but it gave the metal in 7. It was off by a mean 122 K (23% of the absolute temperature; +89 K with its sign) in 11 lowest reported temperatures of growth, most of all on the nitrides, against 79 K for guessing their median. In 11 temperatures of decomposition, many only bounds and none on Cu or Ni, it was off by 264 K (51%; +264 K), or 135 K (26%; +84 K) with graphite, against 66 K. Those figures count as 650 °C the 2 that didn't grow below that, and the 7 that didn't decompose (1 with graphite).", "Against the tabulated enthalpies of 26 whole reactions of 12 precursors (halides, carbonyls and RuO₄), for each molecule of precursor, the mean absolute error was 1.57 eV (47% of the mean size) in rev-vdW-DF2, 1.59 (47%) in r²SCAN+rVV10, 1.94 (57%) in optB88-vdW and 1.76 (52%) in RPBE. Every one was too far uphill in every method, so the methods' spread doesn't show this error. VASP repeated three of them in all but RPBE, and was a further 0.05 to 0.36 eV uphill (2% to 13% of the error). In rev-vdW-DF2, 93 differences between them of over 0.3 eV (5.1 on average) were 15% off, and 95% had the right sign. So rev-vdW-DF2 missed our pass mark (0.5 eV and 15%). For 3 that burn two precursors' ligands, the mean absolute error was 5.53 eV (8.9% of the mean size) in rev-vdW-DF2, 4.46 (7.1%) in r²SCAN+rVV10, 5.67 (9.1%) in optB88-vdW and 4.88 (7.8%) in RPBE. So rev-vdW-DF2 missed our pass mark (the same).", "Against 15 barriers of small molecules on Ru, Rh, Ir and NiAl, derived from measurements (three are those of functionals that match molecular beams, one of them RPBE), the mean absolute error was 0.41 eV (46% of the mean size) in rev-vdW-DF2, 0.50 (55%) in r²SCAN+rVV10, 0.35 (39%) in optB88-vdW and 0.16 (18%) in RPBE. On average rev-vdW-DF2 put the 7 from the gas 0.56 eV (77%) too low, the 5 splittings on the surface 0.29 eV (31%) too low and the 3 recombinations 0.28 eV (22%) too high. In rev-vdW-DF2, 29 differences between them of over 0.2 eV (0.87 on average) were 58% off, and 86% had the right sign. So rev-vdW-DF2 missed our pass mark (0.2 eV and 25%, with differences under 50% off and 85% right in sign). RPBE met it. Trends between faces are barely tested. No measured case had a halogen, a precursor or a large ligand, or was on Mo or a silicide.", "Against 9 binding energies of H, O and small molecules on Ru, Rh and Ir, derived from measurements, the mean absolute error was 0.33 eV (29% of the mean size) in rev-vdW-DF2, 0.49 (43%) in r²SCAN+rVV10, 0.33 (29%) in optB88-vdW and 0.29 (25%) in RPBE. In rev-vdW-DF2, all of them were too strong. RPBE's error is mostly that of NH₃ and two alkanes, which it binds too weakly or not at all. In rev-vdW-DF2, 7 differences between them of over 0.2 eV (0.61 on average) were 25% off, and 100% had the right sign. So rev-vdW-DF2 missed our pass mark (0.2 eV and 25%, with differences under 50% off and 85% right in sign). Trends between faces are barely tested. No measured case had a halogen, a precursor or a large ligand, or was on Mo or a compound."], "this_network": {"fragments": 44, "steps": {"with a saddle": 53, "with no saddle on their lowest proposed path": 1, "with an estimated top": 4}, "layers": 7}, "how_steps_are_given": "Each functional's list is the reaction energy and the barrier (electronic, in eV), and log10 of the rate constant per second at 200, 300 and 400 °C. All are for the bare face, and count from reactants that lie apart, so crowding changes them. A rate is the constant times each reactant's coverage, and a landing's is for one site at its dose's pressure. The bonds and the prefactor are rev-vdW-DF2's, and the prefactor goes with the electronic barrier at 300 °C. The lists of fastest steps rank only scissions, chosen transfers and desorption, and not additions or most other reverse steps, which may be faster.", "cycle": {"simulation": "rev-vdW-DF2's at 350 °C", "outcome": "self-limited growth, with solid C favoured", "its last cycle's balance for each Ru atom, to two figures, without traces but with side reactions, which an endless supply of gas can make huge": "Ru(dmpd)2(g) + 3.5 H2(g) → Ru(s) + 6.8 C2H4(g) + 0.47 CH4(g)", "route": "One closed route along that cycle's net flows, for one unit of Ru. Others run beside it, so its net reaction needn't be the balance.", "net": {"reaction": "Ru(dmpd)2(g) + 3 H2(g) → Ru(s) + 7 C2H4(g)", "electronic energy, and free energy at 200, 300 and 400 °C with each gas at 1 bar, in eV": {"rev-vdW-DF2": [2.45, -0.46, -1.09, -1.69], "r²SCAN+rVV10": [2.69, -0.22, -0.84, -1.45], "optB88-vdW": [2.26, -0.64, -1.27, -1.88], "RPBE": [0.75, -2.16, -2.79, -3.39]}, "agreement": "The functionals agree on the sign at 300 °C, where they differ by up to 1.95 eV, or 130% of its mean size.", "by_other_methods": {"about": "Enthalpy at 298 K, partly from measurement. The gases and the solid's free atoms are in each method, in Gaussians, with rev-vdW-DF2's vibrations. The atoms condense by their elements' measured enthalpies of sublimation (CRC Handbook, 2000), and a compound forms from its elements in rev-vdW-DF2. It has no spin–orbit coupling, whose lowering of a heavy atom would put deposition further downhill. No rate or simulation uses it. Against the tabulated enthalpies of 12 reductions of gaseous halides and oxides by H₂, the mean absolute error was 0.46 eV (20% of the mean size) in ωB97M-V, 0.55 (23%) in ωB97M(2) and 0.35 (15%) in CCSD(T). So ωB97M-V missed our pass mark (0.5 eV and 15%). On the 26 reactions by which the slabs' methods were checked, the mean absolute error was 0.72 eV (21% of the mean size) in ωB97M-V, 0.85 (25%) in ωB97M(2) and 0.32 (9.4%) in CCSD(T). On the 3 that burn ligands, the mean absolute error was 1.68 eV (2.7% of the mean size) in ωB97M-V, 1.68 (2.7%) in ωB97M(2) and 0.32 (2.1%) in CCSD(T) (on the 1 that gave a value). No scored case had Rh or Ir.", "enthalpy_at_25_°C_eV": {"CCSD(T)": 2.3, "ωB97M-V": 1.84, "ωB97M(2)": 2.85}}}, "doses": [{"dose": "Ru(dmpd)2", "sum": "Ru(dmpd)2(g) → Ru(s) + 8 H2(g) + 6 CHC* + C2*", "steps": [{"step": "Ru(dmpd)2(g) → Ru(dmpd)2*", "rev-vdW-DF2": [-1.82, 0.0, 3.7, 3.6, 3.6], "r²SCAN+rVV10": [-2.33, 0.0, 3.7, 3.6, 3.6], "optB88-vdW": [-1.81, 0.0, 3.7, 3.6, 3.6], "RPBE": [0.68, 0.68, -8.0, -6.7, -5.8]}, {"step": "Ru(dmpd)2* → Ru(dmpd)* + dmpd*", "note": "Its top isn't a converged saddle, but is held where a learned potential's was.", "rev-vdW-DF2": [-3.9, 0.19, 11.2, 11.5, 11.7], "r²SCAN+rVV10": [-4.23, 0.12, 11.9, 12.1, 12.2], "optB88-vdW": [-3.63, 0.23, 10.7, 11.1, 11.3], "RPBE": [-2.94, 9.6, 10.1, 10.5], "log10_prefactor": 13.1}, {"step": "Ru(dmpd)* → Ru* + dmpd*", "note": "Its lowest proposed path had no saddle. Any further barrier is the height of a pose on that path over the lowest one.", "rev-vdW-DF2": [-0.09, 9.2, 9.9, 10.4], "r²SCAN+rVV10": [-0.05, 0.47, 8.6, 9.4, 9.9], "optB88-vdW": [0.02, 0.47, 8.7, 9.4, 10.0], "RPBE": [0.01, 0.58, 7.5, 8.4, 9.1], "log10_prefactor": 13.5}, {"step": "dmpd* → CH3C(CH2)CC(CH2)CH3* + H*", "times": "2", "rev-vdW-DF2": [0.29, 11.2, 11.5, 11.8], "r²SCAN+rVV10": [-0.45, 0.31, 10.9, 11.4, 11.7], "optB88-vdW": [-0.39, 10.7, 11.2, 11.5], "RPBE": [-0.42, 0.33, 10.8, 11.2, 11.6], "bonds_at_the_saddle": "C–H 1.63 Å", "log10_prefactor": 14.1}, {"step": "CH3C(CH2)CC(CH2)CH3* → CH3C(CH)CC(CH2)CH3* + H*", "times": "2", "rev-vdW-DF2": [-0.51, 0.24, 11.6, 11.9, 12.2], "r²SCAN+rVV10": [-0.66, 0.24, 11.6, 11.9, 12.1], "optB88-vdW": [-0.36, 0.27, 11.3, 11.7, 11.9], "RPBE": [-0.45, 0.27, 11.3, 11.7, 11.9], "bonds_at_the_saddle": "C–H 1.58 Å", "log10_prefactor": 14.0}, {"step": "CH3C(CH)CC(CH2)CH3* → CH3C(CH)CC(CH)CH3* + H*", "times": "2", "rev-vdW-DF2": [-0.42, 0.43, 10.0, 10.7, 11.1], "r²SCAN+rVV10": [-0.48, 0.47, 9.6, 10.3, 10.8], "optB88-vdW": [-0.37, 0.46, 9.7, 10.4, 10.9], "RPBE": [0.5, 9.3, 10.1, 10.6], "bonds_at_the_saddle": "C–H 1.54 Å", "log10_prefactor": 14.5}, {"step": "CH3C(CH)CC(CH)CH3* → CH3C(C)CC(CH)CH3* + H*", "times": "2", "rev-vdW-DF2": [-0.3, 0.63, 8.2, 9.1, 9.8], "r²SCAN+rVV10": [0.67, 7.8, 8.8, 9.5], "optB88-vdW": [-0.24, 0.67, 7.7, 8.8, 9.5], "RPBE": [-0.24, 0.7, 7.4, 8.5, 9.3], "bonds_at_the_saddle": "C–H 1.66 Å", "log10_prefactor": 14.7}, {"step": "CH3C(C)CC(CH)CH3* → CH3C(C)CH* + CH3CC*", "times": "2", "rev-vdW-DF2": [-0.5, 0.79, 5.6, 7.0, 8.0], "r²SCAN+rVV10": [-0.58, 0.81, 5.4, 6.8, 7.8], "optB88-vdW": [0.89, 4.6, 6.1, 7.2], "RPBE": [-0.58, 0.91, 4.3, 5.9, 7.1], "bonds_at_the_saddle": "C–C 1.92 Å", "log10_prefactor": 13.9}, {"step": "CH3C(C)CH* → CH3CC* + CH*", "times": "2", "rev-vdW-DF2": [-0.68, 0.59, 7.0, 8.0, 8.8], "r²SCAN+rVV10": [-0.74, 0.63, 6.6, 7.7, 8.5], "optB88-vdW": [-0.68, 0.64, 6.5, 7.6, 8.4], "RPBE": [-0.66, 0.66, 6.3, 7.4, 8.2], "bonds_at_the_saddle": "C–C 1.84 Å", "log10_prefactor": 13.2}, {"step": "CH3CC* → CH3C* + C*", "times": "4", "rev-vdW-DF2": [-0.88, 0.58, 7.5, 8.5, 9.3], "r²SCAN+rVV10": [-1.04, 0.55, 7.8, 8.8, 9.5], "optB88-vdW": [-0.75, 0.69, 6.4, 7.6, 8.5], "RPBE": [-0.71, 0.67, 6.7, 7.8, 8.7], "bonds_at_the_saddle": "C–C 1.88 Å", "log10_prefactor": 13.7}, {"step": "CH3C* → CH2C* + H*", "times": "4", "rev-vdW-DF2": [0.04, 0.61, 7.1, 8.0, 8.7], "r²SCAN+rVV10": [-0.03, 0.6, 7.2, 8.1, 8.8], "optB88-vdW": [0.12, 0.67, 6.4, 7.5, 8.2], "RPBE": [0.21, 0.72, 5.9, 7.1, 7.9], "bonds_at_the_saddle": "C–H 1.66 Å", "log10_prefactor": 13.4}, {"step": "CH2C* → CHC* + H*", "times": "4", "rev-vdW-DF2": [-0.31, 0.39, 10.2, 10.7, 11.1], "r²SCAN+rVV10": [0.37, 10.4, 10.9, 11.2], "optB88-vdW": [-0.2, 0.46, 9.4, 10.0, 10.5], "RPBE": [-0.21, 0.46, 9.4, 10.1, 10.5], "bonds_at_the_saddle": "C–H 1.52 Å", "log10_prefactor": 14.1}, {"step": "CH* + C* → CHC*", "times": "2", "rev-vdW-DF2": [1.05, 1.58, -3.8, -0.8, 1.3], "r²SCAN+rVV10": [1.2, 1.72, -5.2, -2.0, 0.2], "optB88-vdW": [0.97, 1.55, -3.5, -0.6, 1.4], "RPBE": [0.96, 1.52, -3.1, -0.3, 1.7], "bonds_at_the_saddle": "C–C 1.92 Å", "log10_prefactor": 13.1}, {"step": "2 C* → C2*", "rev-vdW-DF2": [1.58, 2.15, -9.7, -5.7, -2.9], "r²SCAN+rVV10": [1.73, 2.28, -11.1, -6.9, -3.9], "optB88-vdW": [1.46, 2.12, -9.3, -5.4, -2.7], "RPBE": [1.48, 2.11, -9.3, -5.4, -2.6], "bonds_at_the_saddle": "C–C 1.90 Å", "log10_prefactor": 13.2}, {"step": "2 H* → H2*, with no saddle by assumption", "times": "8", "note": "Many starts of H2* fell apart as they relaxed on the learned potential PET-MAD, so the simulation lets it split and rejoin with no saddle, beside any path that has one. DFT didn't test that.", "reaction_energy_eV": {"rev-vdW-DF2": 0.81, "r²SCAN+rVV10": 0.92, "optB88-vdW": 0.74, "RPBE": 0.74}}, {"step": "H2* → H2(g)", "times": "8", "rev-vdW-DF2": [0.53, 0.53, 9.0, 9.9, 10.5], "r²SCAN+rVV10": [0.68, 0.68, 7.4, 8.6, 9.4], "optB88-vdW": [0.47, 0.47, 9.6, 10.4, 10.9], "RPBE": [0.32, 0.32, 11.3, 11.8, 12.1], "log10_prefactor": 14.6}, {"step": "Ru* → Ru(s)", "reaction_energy_eV": {"rev-vdW-DF2": -0.82, "r²SCAN+rVV10": -0.86, "optB88-vdW": -0.75, "RPBE": -0.7}}]}, {"dose": "H2", "sum": "11 H2(g) + 6 CHC* + C2* → 7 C2H4(g)", "steps": [{"step": "H2(g) → H2*", "times": "11", "rev-vdW-DF2": [-0.53, 0.0, 5.8, 5.7, 5.7], "r²SCAN+rVV10": [-0.68, 0.0, 5.8, 5.7, 5.7], "optB88-vdW": [-0.47, 0.0, 5.8, 5.7, 5.7], "RPBE": [-0.32, 0.0, 5.8, 5.7, 5.7]}, {"step": "H2* → 2 H*, with no saddle by assumption", "times": "11", "note": "Many starts of H2* fell apart as they relaxed on the learned potential PET-MAD, so the simulation lets it split and rejoin with no saddle, beside any path that has one. DFT didn't test that.", "reaction_energy_eV": {"rev-vdW-DF2": -0.81, "r²SCAN+rVV10": -0.92, "optB88-vdW": -0.74, "RPBE": -0.74}}, {"step": "C2* + H* → CHC*", "rev-vdW-DF2": [-0.4, 1.03, 2.8, 4.6, 6.0], "r²SCAN+rVV10": [-0.31, 1.13, 1.7, 3.8, 5.3], "optB88-vdW": [-0.47, 1.04, 2.6, 4.5, 5.9], "RPBE": [-0.49, 1.01, 3.0, 4.9, 6.2], "bonds_at_the_saddle": "C–H 1.46 Å", "log10_prefactor": 13.7}, {"step": "CHC* + H* → C2H2*", "times": "7", "rev-vdW-DF2": [0.27, 0.83, 4.2, 5.8, 6.9], "r²SCAN+rVV10": [0.35, 0.93, 3.2, 5.0, 6.2], "optB88-vdW": [0.2, 0.78, 4.8, 6.3, 7.3], "RPBE": [0.2, 0.81, 4.5, 6.0, 7.1], "bonds_at_the_saddle": "C–H 1.49 Å", "log10_prefactor": 13.1}, {"step": "C2H2* + H* → CH2CH*", "times": "7", "rev-vdW-DF2": [0.68, 0.76, 4.7, 6.3, 7.3], "r²SCAN+rVV10": [0.77, 0.88, 3.6, 5.3, 6.4], "optB88-vdW": [0.56, 0.67, 5.8, 7.1, 8.0], "RPBE": [0.54, 0.74, 5.1, 6.5, 7.5], "bonds_at_the_saddle": "C–H 1.52 Å", "log10_prefactor": 13.0}, {"step": "CH2CH* + H* → C2H4*", "times": "7", "rev-vdW-DF2": [0.28, 0.62, 6.2, 7.4, 8.2], "r²SCAN+rVV10": [0.69, 5.6, 6.8, 7.7], "optB88-vdW": [0.21, 0.62, 6.3, 7.4, 8.2], "RPBE": [0.24, 0.66, 5.9, 7.1, 8.0], "bonds_at_the_saddle": "C–H 1.53 Å", "log10_prefactor": 12.9}, {"step": "C2H4* → C2H4(g)", "times": "7", "rev-vdW-DF2": [1.64, 1.64, -0.6, 2.4, 4.5], "r²SCAN+rVV10": [1.9, 1.9, -3.4, 0.1, 2.6], "optB88-vdW": [1.51, 1.51, 0.8, 3.6, 5.5], "RPBE": [0.77, 0.77, 8.6, 10.1, 11.0], "log10_prefactor": 16.9}]}]}, "competing_reactions": {"fastest_steps_of_each_reactant_and_ligand": {"Ru(dmpd)2*": [{"step": "Ru(dmpd)2* → Ru(dmpd)* + dmpd*", "values": "as above"}, {"step": "Ru(dmpd)2* + H* → Ru(dmpd)* + Hdmpd*", "note": "Its top isn't a converged saddle, but is held where a learned potential's was.", "rev-vdW-DF2": [-3.29, 9.3, 9.9, 10.3], "r²SCAN+rVV10": [-3.5, 0.3, 9.7, 10.2, 10.6], "optB88-vdW": [-3.22, 0.36, 9.1, 9.7, 10.1], "RPBE": [-2.6, 0.53, 7.2, 8.1, 8.8], "log10_prefactor": 12.8}, {"step": "Ru(dmpd)2* → Ru(CH3C(CH2)CC(CH2)CH3)(dmpd)* + H*", "rev-vdW-DF2": [-3.65, 0.74, 6.5, 7.5, 8.3], "r²SCAN+rVV10": [-3.91, 0.74, 6.4, 7.5, 8.2], "optB88-vdW": [-3.28, 0.87, 5.1, 6.4, 7.3], "RPBE": [-2.51, 0.93, 4.4, 5.8, 6.8], "bonds_at_the_saddle": "C–H 1.44 Å", "log10_prefactor": 14.0}, {"step": "Ru(dmpd)2* → Ru(dmpd)2(g)", "rev-vdW-DF2": [1.82, 1.82, -2.0, 1.4, 3.8], "r²SCAN+rVV10": [2.33, 2.33, -7.4, -3.0, 0.0], "optB88-vdW": [1.81, 1.81, -1.9, 1.5, 3.9], "RPBE": [-0.68, 0.0, 13.0, 13.1, 13.1], "log10_prefactor": 17.4}], "H2*": [{"step": "H2* → 2 H*", "rev-vdW-DF2": [-0.81, 0.03, 13.0, 13.1, 13.1], "r²SCAN+rVV10": [-0.92, 0.02, 13.0, 13.1, 13.1], "optB88-vdW": [-0.74, 0.05, 12.9, 12.9, 12.9], "RPBE": [-0.74, 0.04, 13.0, 13.0, 13.0], "bonds_at_the_saddle": "H–H 1.07 Å", "log10_prefactor": 13.3}, {"step": "H2* → H2(g)", "values": "as above"}], "dmpd*": [{"step": "dmpd* → CH3C(CH2)CC(CH2)CH3* + H*", "values": "as above"}]}, "the_precursor_alone": {"about": "One dose and purge of the precursor on the clean face at 400 °C, in rev-vdW-DF2's simulation.", "gases_given_off_less_taken_up_per_nm2": {"H2(g)": 7.4, "Ru(dmpd)2(g)": -0.67}, "left_on_each_nm2": {"C*": 3.3, "C2*": 3.1}, "one_of_its_routes": "Ru(dmpd)2(g) → Ru(s) + 11 H2(g) + 4 C2* + 6 C*", "steps": [{"step": "Ru(dmpd)2(g) → Ru(dmpd)2*", "values": "as above"}, {"step": "Ru(dmpd)2* → Ru(dmpd)* + dmpd*", "values": "as above"}, {"step": "Ru(dmpd)* → Ru* + dmpd*", "values": "as above"}, {"step": "dmpd* → CH3C(CH2)CC(CH2)CH3* + H*", "times": "2", "values": "as above"}, {"step": "CH3C(CH2)CC(CH2)CH3* → CH3C(CH)CC(CH2)CH3* + H*", "times": "2", "values": "as above"}, {"step": "CH3C(CH)CC(CH2)CH3* → CH3C(CH)CC(CH)CH3* + H*", "times": "2", "values": "as above"}, {"step": "CH3C(CH)CC(CH)CH3* → CH3C(C)CC(CH)CH3* + H*", "times": "2", "values": "as above"}, {"step": "CH3C(C)CC(CH)CH3* → CH3C(C)CH* + CH3CC*", "times": "2", "values": "as above"}, {"step": "CH3C(C)CH* → CH3CC* + CH*", "times": "2", "values": "as above"}, {"step": "CH3CC* → CH3C* + C*", "times": "4", "values": "as above"}, {"step": "CH3C* → CH2C* + H*", "times": "4", "values": "as above"}, {"step": "CH2C* → CHC* + H*", "times": "4", "values": "as above"}, {"step": "CHC* → C2* + H*", "times": "4", "rev-vdW-DF2": [0.4, 1.44, -0.4, 2.0, 3.7], "r²SCAN+rVV10": [0.31, 1.44, -0.4, 2.0, 3.7], "optB88-vdW": [0.47, 1.51, -1.2, 1.3, 3.1], "RPBE": [0.49, 1.49, -1.0, 1.5, 3.3], "bonds_at_the_saddle": "C–H 1.46 Å", "log10_prefactor": 14.6}, {"step": "CH* → C* + H*", "times": "2", "rev-vdW-DF2": [-0.12, 0.9, 5.1, 6.6, 7.6], "r²SCAN+rVV10": [-0.23, 0.88, 5.3, 6.8, 7.8], "optB88-vdW": [-0.03, 1.01, 4.0, 5.7, 6.8], "RPBE": [-0.03, 0.97, 4.4, 6.0, 7.1], "bonds_at_the_saddle": "C–H 1.47 Å", "log10_prefactor": 14.5}, {"step": "2 H* → H2*, with no saddle by assumption", "times": "11", "values": "as above"}, {"step": "H2* → H2(g)", "times": "11", "values": "as above"}, {"step": "Ru* → Ru(s)", "values": "as above"}]}, "by_thermodynamics": {"about": "Each reactant's most favourable overall reaction by itself or with the film, whatever its rate, among the calculated solids and this network's gases, by rev-vdW-DF2's free energy at 300 °C.", "Ru(dmpd)2": {"reaction": "Ru(dmpd)2(g) → Ru(s) + 17/2 C(s) + 11/2 CH4(g)", "electronic energy, and free energy at 200, 300 and 400 °C with each gas at 1 bar, in eV": {"rev-vdW-DF2": [-5.66, -8.75, -9.32, -9.88], "r²SCAN+rVV10": [-5.77, -8.85, -9.43, -9.98], "optB88-vdW": [-5.76, -8.85, -9.42, -9.97], "RPBE": [-5.35, -8.43, -9.01, -9.56]}, "agreement": "The functionals agree on the sign at 300 °C, where they differ by up to 0.42 eV, or 5% of its mean size."}, "H2": "none"}, "decomposition_in_the_gas": {"method": "Single points in Gaussian bases in our DFT code, on PBE0-D3(BJ) structures, for the single steps that a search with the learned potential OrbMol-v2 found likeliest. Saddles have transition-state theory's rates, and bonds that break without one a ceiling, from rejoining at every collision. The rates are for 10 Pa of the vapour in 100 Pa of N2, and are forward ones alone, so less is lost where the products rejoin. Surfaces, chains and routes of several steps aren't counted, and can be far faster. Against 5 measured rates of silanes' and aluminium alkyls' eliminations at high pressure, the rates were off by a mean factor of 18.1 in ωB97M-V, 19.8 in PBE0-D3(BJ) and 86.0 in r²SCAN-D4. As free-energy barriers, in ωB97M-V, 8 differences between them of over 0.2 eV (0.68 on average) were 29% off, and 100% had the right sign. So ωB97M-V missed our pass mark (tenfold, with differences under 50% off and 85% right in sign). No transition metal's rate was checked, nor the slowing at low pressure. These rates aren't in the simulation.", "Ru(dmpd)2": {"fastest_at_400_°C": "Ru(dmpd)2 → Ru(CH3C(CH2)CHC(CH2)CH2) + Hdmpd", "log10 of a ceiling on the calculated channels' forward rate per second at 200, 300 and 400 °C": {"ωB97M-V": [-21.6, -14.0, -8.7], "PBE0-D3(BJ)": [-21.3, -13.8, -8.5], "r²SCAN-D4": [-21.9, -14.2, -8.9], "ωB97M(2)": [-26.0, -18.2, -12.5], "CCSD(T)": [-24.2, -16.2, -10.5]}}, "H2": {"fastest_at_400_°C": "H2 → 2 H", "log10 of a ceiling on the calculated channels' forward rate per second at 200, 300 and 400 °C": {"ωB97M-V": [-39.8, -31.6, -25.8], "PBE0-D3(BJ)": [-38.0, -30.1, -24.5], "r²SCAN-D4": [-39.4, -31.3, -25.6], "ωB97M(2)": [-39.8, -31.6, -25.8], "CCSD(T)": [-40.2, -31.9, -26.1]}}}}, "simulated_growth": {"about": "Simulated every 25 °C. Growth is the metal's atoms a nm² in the last cycle, and counts from 0.15. It's unlimited, as in chemical vapour deposition, if it's over 30 or if a dose of the precursor by itself still deposits over a quarter as much after 200 to 1,900 s of it, on the shared steps, which lack any traps or routes that this cycle's add. That deposit may then still be changing, by tenfold or more. What one reactant deposits otherwise is named at about that share, and etching is a net loss of the metal. Such rates assume an endless supply of gas. Self-limited growth needn't be saturated, since the cycle may clear the residues that stop a reactant by itself. A window is where growth is self-limited, the metal's share of the deposit is within 9 at.% of the film's, the precursor doesn't go on depositing with its residues, and no foreign solid is named. One is named only if it's favoured at the end of every dose (in unlimited growth, of the precursor's), among the elements and the incomplete set of compounds, nearly all binary, that were calculated. The face also has to hold over one atom a nm² of each of its foreign elements, even if only in whole ligands, so a solid may be favoured within a window too. Of several, the one that gains most for each of its atoms is named, though another may be more stable. All four functionals put every checked deposition from a halide, a carbonyl or RuO4 too far uphill, by about half of its enthalpy's mean size, so a lack of growth, or etching, may be false even where they agree.", "doubt": "The precursor's carbon has no sink in the model's main runs, so any that stays shuts the face, and limits the growth by assumption. A lack of deposition by the precursor alone, or a window's upper end, is therefore no sign that it's stable. In the other limit, if its carbon can also become graphite with no barrier, which may be too easy, the precursor alone first goes on depositing at 125 °C in rev-vdW-DF2. Only bare C atoms and chains become graphite, so any other fragments can jam the face, and delay that by over 100 K.", "rev-vdW-DF2": {"outcomes": {"50 to 275 °C": "no growth of Ru, with solid C favoured", "300 to 650 °C": "self-limited growth, with solid C favoured"}, "°C": [100, 150, 200, 250, 300, 350, 400], "Ru in a cycle": [0, 0, 0.026, 0.056, 0.18, 0.26, 0.3], "Ru from the precursor alone, with no sink for its carbon": [0, 0, 0, 0, 0, 0, 0], "Ru from the precursor alone, if its residues can form solids, and its carbon graphite, with no barrier": [0, 1.6, 660, 5300, 4200, 1500, 520], "C left in broken ligands by its first dose": [19, 20, 14, 11, 9.4, 9.2, 9.4], "at_275_°C_where_the_cycles_give_no_growth": {"left_on_each_nm2": {"CHC*": 3.1, "C2*": 2.0, "C*": 1.7, "CH*": 0.21}, "most_limiting_step": "CH2CH* + H* → C2H4*, in the dose and purge of H2. Its barrier on the bare face is 0.62 eV. Made ten times faster both ways, it raises the growth a few cycles later from 0.11 to 0.22, the most of 14 tried that pile up no residue. Over the last 20 of 200 more cycles the mean growth is 0.22 with that haste, and 0.11 without."}}, "r²SCAN+rVV10": {"outcomes": {"50 to 275 °C": "no growth of Ru, with solid C favoured", "300 to 650 °C": "self-limited growth, with solid C favoured"}, "°C": [100, 150, 200, 250, 300, 350, 400], "Ru in a cycle": [0, 0, 0.017, 0.071, 0.2, 0.38, 0.46], "Ru from the precursor alone, with no sink for its carbon": [0, 0, 0, 0, 0, 0, 0], "Ru from the precursor alone, if its residues can form solids, and its carbon graphite, with no barrier": [0, 1.4, 1.5, 470, 12000, 28000, 15000], "C left in broken ligands by its first dose": [19, 20, 21, 18, 15, 14, 13], "at_275_°C_where_the_cycles_give_no_growth": {"left_on_each_nm2": {"CHC*": 4.6, "C2*": 1.1, "C*": 1.1, "H*": 0.78}, "most_limiting_step": "CH2CH* + H* → C2H4*, in the dose and purge of H2. Its barrier on the bare face is 0.69 eV. Made ten times faster both ways, it raises the growth a few cycles later from 0.11 to 0.27, the most of 13 tried that pile up no residue. Over the last 20 of 200 more cycles the mean growth is 0.27 with that haste, and 0.11 without."}}, "optB88-vdW": {"outcomes": {"50 to 325 °C": "no growth of Ru, with solid C favoured", "350 to 650 °C": "self-limited growth, with solid C favoured"}, "°C": [100, 150, 200, 250, 300, 350, 400], "Ru in a cycle": [0, 0, 0.017, 0.052, 0.12, 0.16, 0.2], "Ru from the precursor alone, with no sink for its carbon": [0, 0, 0, 0, 0, 0, 0], "Ru from the precursor alone, if its residues can form solids, and its carbon graphite, with no barrier": [0, 1.4, 59, 2500, 28000, 50000, 26000], "C left in broken ligands by its first dose": [19, 18, 15, 11, 8.6, 7.7, 7.6], "at_325_°C_where_the_cycles_give_no_growth": {"left_on_each_nm2": {"C*": 4.4, "C2*": 1.2, "CHC*": 0.14}, "most_limiting_step": "Ru(dmpd)2* → Ru(dmpd)* + dmpd*, in the dose and purge of Ru(dmpd)2. Its barrier on the bare face is 0.23 eV. Made ten times faster both ways, it raises the growth a few cycles later from 0.14 to 0.29, the most of 16 tried that pile up no residue. Over the last 20 of 200 more cycles the mean growth is 0.29 with that haste, and 0.14 without."}}, "RPBE": {"outcomes": {"50 to 650 °C": "no growth of Ru"}, "°C": [100, 150, 200, 250, 300, 350, 400], "Ru in a cycle": [0, 0, 0, 0, 0, 0, 0], "Ru from the precursor alone, with no sink for its carbon": [0, 0, 0, 0, 0, 0, 0], "Ru from the precursor alone, if its residues can form solids, and its carbon graphite, with no barrier": [0, 0, 0, 0, 0, 0, 0], "C left in broken ligands by its first dose": [0, 0, 0, 0, 0, 0, 0], "at_400_°C_where_the_cycles_give_no_growth": {"left_on_each_nm2": {}, "most_limiting_step": "Ru(dmpd)2* → Ru(dmpd)* + dmpd*, in the dose and purge of Ru(dmpd)2. Its barrier on the bare face is 0.34 eV. Made ten times faster both ways, it raises the growth a few cycles later from 1.1e-07 to 1.1e-06, the most of 15 tried that pile up no residue. Over the last 20 of 200 more cycles the mean growth is 1.1e-06 with that haste, and 1.1e-07 without."}}, "rev-vdW-DF2, if every adsorbate crowds every other": {"50 to 450 °C": "no growth of Ru, with solid C favoured", "475 to 650 °C": "self-limited growth, with solid C favoured"}}, "one_simulated_cycle": {"about": "Cycle 10 of rev-vdW-DF2's simulation at 350 °C, on each nm². Only the largest amounts are given.", "doses": [{"dose": "Ru(dmpd)2", "gases_given_off_less_taken_up": {"H2(g)": 2.7, "Ru(dmpd)2(g)": -0.26}, "left_after_its_purge": {"C2*": 4.2, "C*": 2.3, "CHC*": 0.33}}, {"dose": "H2", "gases_given_off_less_taken_up": {"H2(g)": -3.6, "C2H4(g)": 1.7, "CH4(g)": 0.12}, "left_after_its_purge": {"C*": 4.2, "C2*": 1.7, "CHC*": 0.076}}]}, "simulated_window_up_to_400_°C": {"rev-vdW-DF2": "none", "r²SCAN+rVV10": "none", "optB88-vdW": "none", "RPBE": "none", "agreement": "No functional has one.", "rev-vdW-DF2, if every adsorbate crowds every other": "none", "self-limited growth, without the window's other conditions": {"rev-vdW-DF2": "300 to 400 °C", "r²SCAN+rVV10": "300 to 400 °C", "optB88-vdW": "350 to 400 °C", "RPBE": "none"}}}